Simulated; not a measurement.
{"film": "amorphous Hf₂Si₂O₅N₂", "guest": "Bi", "charge": "+1", "method": "Plane-wave PAW DFT in our DFT code, at Γ, in fixed periodic cells with one added atom of the guest. Many starts were proposed by a learned potential, and r²SCAN found every structure here, with a cutoff of 330 eV, coarse grids and a held total spin. Energies are single points at those structures, with a free spin and the program's search for lower electronic states, in r²SCAN, r²SCAN+rVV10 and PBEsol at 570 eV, and in HSE06 and DD-PBE0 at 510 eV. (The cutoffs are smooth, and the program's warnings quote their upper ends, 10% higher.) Another method may prefer another site, spin or path than r²SCAN's. DD-PBE0 is PBE0 with 1/ε∞ of exact exchange, here 0.27. A full shell with a wide gap was tested for a magnetic state only in r²SCAN. There is no spin–orbit coupling, and no thermal or zero-point term. A cell's highest filled and lowest empty Kohn–Sham levels are given where they lie at the guest, shifted for its images, which can put them outside the gap.", "cells": "The film is modelled by 6 periodic cells, with no surface, which were chosen from 12 for a low energy, a wide gap and few dangling bonds. First the learned potential PET-MAD-S 1.6 quenched them from the melt at a median rate of about 70 K/ps, with springs to keep hot anions from pairing. r²SCAN, in an earlier build of our DFT code, then aged each by keeping whichever of over 100 local disturbances lowered it, and r²SCAN+rVV10 relaxed it to zero stress. This record uses 2 of them.", "check_against_measurements": "This film and charge haven't been checked. In the method's main check, which it missed, singly charged ions' barriers in SiO₂ and As₂Se₃ were about a quarter too low. Six looser comparisons were from 56% too low to 31% too high, and four disputed or doubtful measurements were missed by factors of 2 to 9.", "known_errors": "Cells' barriers scatter by a median 21% of their mean. A missed chain leaves a barrier too high, and a missed site too low. Searched twice as hard from another seed, 11 barriers under 2.8 eV moved by a mean of 7% (37% at worst). Higher ones are usually too high: 11 moved by a mean of 12% (39% at worst), mostly downwards. The RPA, at r²SCAN's structures, differed from 113 full shells' barriers by a mean of 4%, and VASP's r²SCAN from 14 barriers by 1%. In cells four times as large, 9 barriers at charge +1 moved by a mean of 1.4%, and 3 other saddles weren't found again. Real films have rarer and deeper traps, and other defects, than a few small cells do.", "film_alone": {"atoms_in_a_cell": {"Hf": 20, "N": 20, "O": 50, "Si": 20}, "density_g_per_cm3": 6.31, "r²SCAN_permittivity_at_Γ_as_a_median_of_three_cells": {"static": 11.9, "optical": 3.76}, "gap_at_Γ_eV": {"r²SCAN": 3.48, "r²SCAN+rVV10": 3.44, "PBEsol": 3.03, "HSE06": 4.38, "DD-PBE0": 5.3}}, "definitions": "A cell's barrier is the highest top on the lowest chain of hops found that takes the guest from its lowest site to a site at least 10 Å away, and counts from the lowest site. The search, in r²SCAN, pulled the guest from the low sites in many directions, ran elastic bands between some of them, converged the saddles that mattered, and relaxed to both sides of each. The other methods were run only at the first site and r²SCAN's one or two highest tops, so they can miss their own highest. It's that atom's own barrier, with no field and no other defect. The charge is the whole cell's, and the barrier has no correction for its images. The film's strain energy is that of its atoms as they stand, with the guest taken away, over the untouched film. Its lasting change compares the last site with the first, each emptied and relaxed. Two of the film's atoms count as bonded up to 0.33 Å over their covalent radii's sum, unless both are Si, Ge, B or P and they share two or more N, O or C neighbours. A bond is listed as broken or made only if their distance also changes by over 0.5 Å, and a metal's contacts with metals, Si or Ge aren't listed.", "this_charge's_mean_energy_over_the_stablest_at_mid-gap_eV": {"r²SCAN": 0.0, "HSE06": 0.0}, "mean_barrier_eV": {"r²SCAN": 4.33, "r²SCAN+rVV10": 4.29, "PBEsol": 3.67, "HSE06": 4.35, "DD-PBE0": 4.37}, "methods_spread_percent_of_r²SCAN's": 16, "methods_agree_on_the_cells'_order": true, "rates": {"about": "log₁₀ of the rate a second of such a move, from each method's mean barrier, with an assumed prefactor of 10¹³ a second, no field, and the film and the charge unchanged. An error of 0.2 eV is 1.5 powers of ten at 400 °C.", "100 °C": {"r²SCAN": -45.5, "r²SCAN+rVV10": -44.9, "PBEsol": -36.6, "HSE06": -45.8, "DD-PBE0": -46.0, "r²SCAN's_slowest_and_fastest_cells": [-55.2, -35.8]}, "400 °C": {"r²SCAN": -19.4, "r²SCAN+rVV10": -19.1, "PBEsol": -14.5, "HSE06": -19.6, "DD-PBE0": -19.7, "r²SCAN's_slowest_and_fastest_cells": [-24.8, -14.1]}}, "by_cell": {"cell 1": {"search": "4 paths that a learned potential proposed, 217 pulls and 12 bands met 102 sites and 23 converged saddles, in 8,746 force calls, of which the last 5,052 gained little or nothing.", "barrier_eV": {"r²SCAN": 3.61, "r²SCAN+rVV10": 3.57, "PBEsol": 3.09, "HSE06": 3.66, "DD-PBE0": 3.69}, "r²SCAN": {"lowest_site": {"film's_bonds_changed": {"broken": {"Hf–N": 3, "Hf–O": 2}, "made": {"Hf–N": 3, "Hf–O": 1}}, "neighbours_Å": "N 2.21, N 2.54, O 2.59, O 2.74, Hf 3.06", "guest's_Bader_charge_e": 0.77, "cell's_moment_μB": 0, "highest_filled_level": {"over_the_film's_valence_edge_eV": 1.03, "share_on_the_guest": 0.44}, "film's_strain_energy_eV": 2.69, "atoms_within_3.6_Å_of_the_guest_xyz": "N -0.36 1.79 1.25; N -2.28 -0.49 1.02; O 1.19 2.01 -1.12; O -0.32 -2.48 -1.11; Hf 0.02 1.43 -2.68; Hf 2.88 0.22 1.02; O -1.32 2.46 -1.30; O 2.96 -0.54 -0.69; O 1.29 -0.14 -2.85; O 0.12 -2.40 2.15; Hf -2.10 1.03 2.45; Si 0.69 2.11 2.60; O -2.78 -1.65 -1.46; O -2.01 0.89 -2.79; Si -3.48 -0.74 -0.20; O 2.01 1.13 2.76"}, "highest_top": {"distance_from_the_lowest_site_Å": 5.5, "film's_bonds_changed_since_then": {"broken": {"Hf–O": 4, "Hf–N": 1, "Si–N": 1}, "made": {"Hf–N": 3, "Hf–O": 5, "Si–N": 1, "Si–O": 1}}, "neighbours_Å": "O 2.22, N 2.23, O 2.61, N 2.78", "guest's_Bader_charge_e": 0.79, "cell's_moment_μB": 0.0, "guest's_Hirshfeld_moment_μB": 0.16, "highest_filled_level": {"over_the_film's_valence_edge_eV": 2.26, "share_on_the_guest": 0.38}, "film's_strain_energy_eV": 3.46, "atoms_within_3.6_Å_of_the_guest_xyz": "O -1.60 -0.51 1.45; N 1.87 -1.21 0.13; O 1.74 0.63 -1.84; Si 2.12 -0.96 -1.51; N -1.84 2.06 0.32; Si -2.66 0.66 0.92; O -1.19 1.32 -2.31; Hf 0.84 -2.81 0.68; Si -1.21 2.53 -1.20; O 0.41 2.99 -1.38; O 1.18 -1.70 -2.65; Si 1.31 2.06 -2.42; N -3.50 0.13 -0.48; O -2.36 -2.51 -0.78; O 2.71 0.71 2.24"}, "hops": [{"top_eV": 2.4, "neighbours_at_the_top_Å": "O 2.31, N 2.31, O 2.55, O 2.72, Hf 2.80", "next_site_eV": 0.95, "neighbours_there_Å": "O 2.29, O 2.32, O 2.41, O 2.58, Hf 3.02", "guest_moves_Å": 2.3, "film's_largest_move_Å": 2.0, "lesser_sites_passed": 1}, {"top_eV": 1.85, "neighbours_at_the_top_Å": "O 2.23, O 2.34, O 2.50, Hf 3.35", "next_site_eV": 0.83, "neighbours_there_Å": "O 2.27, O 2.31, O 2.58, Hf 2.87", "guest_moves_Å": 1.7, "film's_largest_move_Å": 1.0, "lesser_sites_passed": 1}, {"top_eV": 1.91, "neighbours_at_the_top_Å": "O 2.21, O 2.31, O 2.67, Hf 2.87", "next_site_eV": 1.01, "neighbours_there_Å": "N 2.24, O 2.37, O 2.58, N 2.68", "guest_moves_Å": 2.6, "film's_largest_move_Å": 1.6, "lesser_sites_passed": 2}, {"top_eV": 3.61, "neighbours_at_the_top_Å": "O 2.22, N 2.23, O 2.61, N 2.78", "next_site_eV": 1.86, "neighbours_there_Å": "O 2.37, N 2.48, O 2.52, O 2.63", "guest_moves_Å": 3.7, "film's_largest_move_Å": 1.3, "lesser_sites_passed": 2}, {"top_eV": 2.39, "neighbours_at_the_top_Å": "O 2.32, O 2.40, O 2.45, Hf 3.05, Hf 3.06", "next_site_eV": 1.48, "neighbours_there_Å": "O 2.36, O 2.38, O 2.40, Hf 3.01, Hf 3.01", "guest_moves_Å": 0.2, "film's_largest_move_Å": 1.2, "lesser_sites_passed": 2}, {"top_eV": 3.3, "neighbours_at_the_top_Å": "O 2.16, O 2.30, O 2.55, Hf 3.03, Hf 3.31", "next_site_eV": 0.06, "neighbours_there_Å": "O 2.29, O 2.38, N 2.50, Hf 3.07", "guest_moves_Å": 4.8, "film's_largest_move_Å": 0.6, "lesser_sites_passed": 2}], "film's_bonds_changed_at_the_end": {"broken": {"Hf–N": 2, "Hf–O": 1}, "made": {"Hf–N": 3, "Hf–O": 3}}, "lasting_change_in_the_film_eV": -1.33}}, "cell 2": {"search": "7 paths that a learned potential proposed, 260 pulls and 10 bands met 88 sites and 27 converged saddles, in 13,731 force calls, of which the last 4,849 gained little or nothing.", "barrier_eV": {"r²SCAN": 5.05, "r²SCAN+rVV10": 5.01, "PBEsol": 4.25, "HSE06": 5.05, "DD-PBE0": 5.06}, "r²SCAN": {"lowest_site": {"film's_bonds_changed": "none", "neighbours_Å": "N 2.31, Hf 3.38", "guest's_Bader_charge_e": 0.67, "cell's_moment_μB": 2.0, "guest's_Hirshfeld_moment_μB": 1.37, "highest_filled_level": {"over_the_film's_valence_edge_eV": 0.59, "share_on_the_guest": 0.63}, "lowest_empty_level": {"over_the_film's_valence_edge_eV": 2.0, "share_on_the_guest": 0.58}, "film's_strain_energy_eV": 0.62, "atoms_within_3.6_Å_of_the_guest_xyz": "N -0.57 -0.32 2.21; O 2.22 0.39 -2.00; Si 0.96 -0.49 3.04; O -0.41 -3.06 0.99; O -0.92 2.55 1.99; Hf -1.76 2.89 0.03; Hf -1.95 -2.08 1.88; O 0.20 3.44 -0.06; N 2.51 -0.74 2.25"}, "highest_top": {"distance_from_the_lowest_site_Å": 8.2, "film's_bonds_changed_since_then": {"broken": {"Hf–O": 8}, "made": {"Hf–O": 7}}, "neighbours_Å": "O 2.23, O 2.45, O 2.53, O 2.59", "guest's_Bader_charge_e": 0.88, "cell's_moment_μB": 2.0, "guest's_Hirshfeld_moment_μB": 0.91, "highest_filled_level": {"over_the_film's_valence_edge_eV": 1.6, "share_on_the_guest": 0.44}, "lowest_empty_level": {"over_the_film's_valence_edge_eV": 2.28, "share_on_the_guest": 0.33}, "film's_strain_energy_eV": 2.86, "atoms_within_3.6_Å_of_the_guest_xyz": "O 0.16 -1.41 -1.73; O -1.63 1.81 0.32; O 0.43 -0.07 2.49; O 0.64 1.95 -1.57; Hf 0.05 -2.82 -0.24; O 2.47 0.36 -1.38; Si -0.89 -1.09 2.64; Hf 0.86 0.14 -2.88; O -0.95 -2.39 1.63; O -2.08 -0.05 2.26; Si 1.47 1.20 2.43; O 0.79 2.51 1.68; O -1.05 0.88 -2.89; Si -2.72 1.10 1.30; Hf -0.10 3.21 -0.13; O 2.73 0.79 1.56"}, "hops": [{"top_eV": 0.67, "neighbours_at_the_top_Å": "Hf 3.38", "next_site_eV": 0.48, "neighbours_there_Å": "N 2.39, Hf 3.54", "guest_moves_Å": 1.7, "film's_largest_move_Å": 0.2}, {"top_eV": 0.69, "neighbours_at_the_top_Å": "N 2.38", "next_site_eV": 0.53, "neighbours_there_Å": "N 2.38, Hf 3.61", "guest_moves_Å": 0.1, "film's_largest_move_Å": 0.9}, {"top_eV": 1.41, "neighbours_at_the_top_Å": "N 2.26, Hf 3.52", "next_site_eV": 0.04, "neighbours_there_Å": "N 2.32, N 2.75, Hf 3.46", "guest_moves_Å": 0.3, "film's_largest_move_Å": 1.9}, {"top_eV": 4.46, "neighbours_at_the_top_Å": "N 2.16, O 2.49, O 2.59, Si 2.67", "next_site_eV": 3.34, "neighbours_there_Å": "O 2.25, O 2.48, O 2.68, Hf 3.02", "guest_moves_Å": 4.8, "film's_largest_move_Å": 0.6, "lesser_sites_passed": 3}, {"top_eV": 5.05, "neighbours_at_the_top_Å": "O 2.23, O 2.45, O 2.53, O 2.59", "next_site_eV": 2.85, "neighbours_there_Å": "O 2.22, O 2.62, O 2.68, Hf 3.09", "guest_moves_Å": 4.7, "film's_largest_move_Å": 0.7}], "film's_bonds_changed_at_the_end": {"broken": {"Hf–O": 7}, "made": {"Hf–O": 7, "Hf–N": 1}}, "lasting_change_in_the_film_eV": 0.94}}}, "doubts": ["Some of these results are doubtful; see the notes after them."], "notes_on_the_results": {"doubts": ["At the highest top in cell 2, in r²SCAN and r²SCAN+rVV10, much of the spin lies in the film, away from the guest.", "At the highest top in cell 2, the state in PBEsol, HSE06 and DD-PBE0 has a moment of about 0 μB, but the structure was found with 2.", "In cell 2 the guest leaves the film damaged, so a lower way probably exists, which may be a collective one."]}, "run_times": ["further relaxations at one charge, in r²SCAN at the searches' cutoff, in our DFT code, 2 runs (111 atoms): 75 to 168 s each on one H100.", "a stretch of the search for hops, in r²SCAN at the searches' cutoff, in our DFT code, 4 runs (111 atoms): 521 to 1,949 s each on one H100.", "searches for saddles and their ends with a learned potential, and not DFT, 4 runs (111 atoms): 386 to 494 s each on one shared H100.", "saddles from proposed paths, in r²SCAN at the searches' cutoff, in our DFT code, 2 runs (111 atoms): 126 to 483 s each on one H100.", "bands that could complete a lower chain, in r²SCAN at the searches' cutoff, in our DFT code (111 atoms): 63 s on one H100.", "single points in r²SCAN, with the search for lower states, in our DFT code, 8 runs (110 to 111 atoms): 168 to 1,779 s each on 8 vCPUs (AMD EPYC 9755).", "single points in r²SCAN, then r²SCAN+rVV10, then PBEsol, with the search for lower states, in our DFT code, 4 runs (111 atoms): 548 to 919 s each on 8 vCPUs (AMD EPYC 9755).", "single points in HSE06, then DD-PBE0, with the search for lower states, in our DFT code, 4 runs (111 atoms): 41 to 53 s each on one H100.", "relaxations of the film with the guest taken out, in r²SCAN at the searches' cutoff, in our DFT code, 2 runs (110 atoms): 301 to 495 s each on 4 vCPUs (AMD EPYC 9755)."]}